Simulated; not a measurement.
{"property": "binding energies and charge levels of a defect pair", "host": "monoclinic HfO₂", "formula": "HfO2", "space_group": "P2_1/c", "defect": "La on a site of Hf next to S on a site of O", "symbol": "La_Hf–S_O", "method": "The defects' values and the gaps are calculated by DFT, and not measured. The main ones are the hybrid HSE06's, with PBE0's and r²SCAN's beside them where those were obtained. The program is the DFT code, a plane-wave PAW code, at 420 eV, with one mean-value k-point in each supercell. In every functional the cell is held at r²SCAN's lattice, and the host's sites and the distances between them are r²SCAN's. At each charge r²SCAN relaxed many starts in the small cell (sites, bonds made or broken, spins and random moves), and the best of those in the main cell. HSE06 then relaxed the best few at the charges that might be stable, with further starts where a carrier might settle on one atom. PBE0, whose gap is wider, relaxed HSE06's lowest states again. Charged cells have Kumagai and Oba's correction (Phys. Rev. B 89, 195205), by our own code, with the static permittivity. Band edges are the perfect crystal's in the same functional, a hybrid's from a coarse mesh plus r²SCAN's change to a fine one, and they aren't shifted to the measured gap. As a check of the size, r²SCAN's lowest structures were relaxed again in the large cell. There is no spin–orbit coupling, dispersion term or vibrational energy. Each run's spin is collinear and fixed. Open shells with no net spin were tried only on dangling bonds in a covalent crystal, or where some moments had turned over by themselves. Holes on separate anions were mostly tried only with parallel spins, so their net spin is undecided.", "known_error": "Against 60 measured levels of pairs, most of them in Si and none a deep one in an oxide, this method's HSE06 missed by 0.09 eV on average and by at most 0.42, so close levels or spins may be in the wrong order, and 14 of the 60 came out metastable or at or beyond a band's edge. Against 18 measured binding energies HSE06 missed by 0.21 eV on average and by at most 0.74, nearly always binding too strongly. Other functionals' values weren't checked against measurements. Levels in wide-gap oxides and nitrides are probably less sure, since they move with the share of exact exchange. The large cell moved about 95% of r²SCAN's levels and bindings by 0.09 eV or less, though it tends to move a layered host's further. Searching 61 defects again, with three times the random moves, found a lower state in HSE06 for 5 of them, by 0.2 to 0.5 eV, and at 7 of 183 stable charges.", "definitions": "The two parts are nearest neighbours of their kinds of site, and an interstitial lies beside its partner or on an atom beside it. A binding energy is the separate parts' energy less the pair's, so it's positive where they attract. At a fixed charge the parts share it in the cheapest way that their counted states allow, which may leave a hole (h⁺) or an electron (e⁻) to the crystal. At a given Fermi level each has its own stable charge, and electrons come and go at that level. A neutral defect is the lowest of its neutral state and its charged ones with their carriers given to the crystal, at the band's edge or self-trapped. Each charge has the lowest sites, shape and spin that were found for it, so a level may join states on unlike sites. Levels are thermodynamic. Stable charges, structures and unlabelled values are HSE06's. A level at or just beyond an edge is of a localised state, and may lie inside the real gap, above all where HSE06's is too narrow. Another functional's values are for the same charges, from its own valence band, and may lie outside its own gap. They're left out where no such state was obtained in it, or its lowest isn't counted. A state isn't counted if a carrier has over 30% of its weight spread on the far half of the atoms, so shallow, hydrogen-like levels are missing, and such a donor or acceptor shows as charged across the gap. Nor is one in which the host breaks down at an extreme charge, by joining its anions with more holes than the parts bring or by further atoms leaving their sites, though most that have a milder charge's shape do count, as do most pairs with v_O at +2. Such states weren't searched in full. A state's energy is its cell's less the perfect cell's, with its electrons exchanged at the valence band's top and no reservoir for its atoms. Its nearest atoms are in Å from its middle. An atom's moment is the spin in its share of the cell, which can be a neighbour's dangling bond's. A small v is a vacancy.", "notes_with_values_in_HSE06_unless_they_name_another_method": ["Some of these results are doubtful; see the notes after them."], "band_gap_eV": {"HSE06": 5.69, "PBE0": 6.45, "r2SCAN": 4.59}, "binding_energies": {"at_fixed_charge": [{"reaction": "La_Hf(+1) + S_O(+6) → La_Hf–S_O(+7)", "doubt": "Undecided, since in HSE06 it would move by -1.4 eV with the rearranged states that aren't counted.", "binding_eV": {"HSE06": 1.1, "PBE0": 1.1}}, {"reaction": "La_Hf(-1) + S_O(+6) → La_Hf–S_O(+5)", "doubt": "Undecided, since in HSE06 it would move by -1.0 eV with the rearranged states that aren't counted.", "binding_eV": {"HSE06": 1.73, "PBE0": 1.75, "r2SCAN": 1.81, "r2SCAN_in_the_large_cell": 1.76}}, {"reaction": "La_Hf(-1) + S_O(+4) → La_Hf–S_O(+3)", "doubt": "Undecided, since in HSE06 it would move by +0.7 eV with the rearranged states that aren't counted.", "binding_eV": {"HSE06": 1.47, "PBE0": 1.48, "r2SCAN": 1.49, "r2SCAN_in_the_large_cell": 1.48}}, {"reaction": "La_Hf(-1) + S_O(+2) → La_Hf–S_O(+1)", "binding_eV": {"HSE06": 0.99, "PBE0": 0.99, "r2SCAN": 0.99, "r2SCAN_in_the_large_cell": 1.01}}, {"reaction": "La_Hf(-1) + S_O(0) → La_Hf–S_O(-1)", "binding_eV": {"HSE06": 0.44, "PBE0": 0.44, "r2SCAN": 0.42, "r2SCAN_in_the_large_cell": 0.48}}], "by_fermi_level_in_HSE06": [{"fermi_level": "the host's own trapped hole's", "reaction": "La_Hf(+2) + S_O(+8) + 3 e⁻ → La_Hf–S_O(+7)", "doubt": "Undecided, since in HSE06 it would move by -0.8 eV with the rearranged states that aren't counted.", "binding_eV": {"HSE06": 0.38}}, {"fermi_level": "mid-gap", "reaction": "La_Hf(-1) + S_O(0) → La_Hf–S_O(-1)", "binding_eV": {"HSE06": 0.44}}, {"fermi_level": "the conduction band's bottom", "reaction": "La_Hf(-1) + S_O(-1) → La_Hf–S_O(-1) + e⁻", "binding_eV": {"HSE06": 0.32}}], "between_neutral_defects_in_HSE06": {"binding_eV": {"HSE06": 1.65}, "with_their_carriers_in_the_crystal": []}}, "stable_charges_in_HSE06": [7, 5, 3, 1, -1], "charge_transition_levels": [{"transition": "(+7/+5)", "above_valence_band_eV": {"HSE06": 0.23, "PBE0": 0.6}, "below_conduction_band_in_HSE06_eV": 5.46}, {"transition": "(+5/+3)", "above_valence_band_eV": {"HSE06": 1.15, "PBE0": 1.53, "r2SCAN": 0.38, "r2SCAN_in_the_large_cell": 0.37}, "below_conduction_band_in_HSE06_eV": 4.54}, {"transition": "(+3/+1)", "above_valence_band_eV": {"HSE06": 1.7, "PBE0": 2.08, "r2SCAN": 0.92, "r2SCAN_in_the_large_cell": 0.93}, "below_conduction_band_in_HSE06_eV": 3.99}, {"transition": "(+1/-1)", "above_valence_band_eV": {"HSE06": 2.3, "PBE0": 2.68, "r2SCAN": 1.51, "r2SCAN_in_the_large_cell": 1.51}, "below_conduction_band_in_HSE06_eV": 3.39}], "levels_of_metastable_charges_between": [{"transition": "(+7/+6)", "above_valence_band_eV": {"HSE06": 0.78}, "below_conduction_band_in_HSE06_eV": 4.91}, {"transition": "(+5/+4)", "above_valence_band_eV": {"HSE06": 1.81, "r2SCAN": 0.88}, "below_conduction_band_in_HSE06_eV": 3.88}, {"transition": "(+4/+3)", "above_valence_band_eV": {"HSE06": 0.49, "r2SCAN": -0.13}, "below_conduction_band_in_HSE06_eV": 5.2}, {"transition": "(+3/+2)", "above_valence_band_eV": {"HSE06": 2.2, "r2SCAN": 1.31}, "below_conduction_band_in_HSE06_eV": 3.48}, {"transition": "(+2/+1)", "above_valence_band_eV": {"HSE06": 1.2, "r2SCAN": 0.53}, "below_conduction_band_in_HSE06_eV": 4.49}, {"transition": "(+1/0)", "above_valence_band_eV": {"HSE06": 2.65, "r2SCAN": 1.75}, "below_conduction_band_in_HSE06_eV": 3.03}, {"transition": "(0/-1)", "above_valence_band_eV": {"HSE06": 1.95, "r2SCAN": 1.28}, "below_conduction_band_in_HSE06_eV": 3.74}], "parts_alone": {"La_Hf": {"stable_charges_in_HSE06": [2, 1, 0, -1], "charge_transition_levels": [{"transition": "(+2/+1)", "above_valence_band_eV": {"HSE06": 0.21, "PBE0": 0.59}, "below_conduction_band_in_HSE06_eV": 5.48}, {"transition": "(+1/0)", "above_valence_band_eV": {"HSE06": 0.35, "PBE0": 0.73}, "below_conduction_band_in_HSE06_eV": 5.34}, {"transition": "(0/-1)", "above_valence_band_eV": {"HSE06": 0.74, "PBE0": 1.12, "r2SCAN": 0.15, "r2SCAN_in_the_large_cell": 0.17}, "below_conduction_band_in_HSE06_eV": 4.95}]}, "S_O": {"stable_charges_in_HSE06": [8, 6, 4, 2, 0, -1], "charge_transition_levels": [{"transition": "(+8/+6)", "above_valence_band_eV": {"HSE06": 0.42, "PBE0": 0.8, "r2SCAN": -0.34, "r2SCAN_in_the_large_cell": -0.28}, "below_conduction_band_in_HSE06_eV": 5.27}, {"transition": "(+6/+4)", "above_valence_band_eV": {"HSE06": 1.02, "PBE0": 1.39, "r2SCAN": 0.22, "r2SCAN_in_the_large_cell": 0.23}, "below_conduction_band_in_HSE06_eV": 4.67}, {"transition": "(+4/+2)", "above_valence_band_eV": {"HSE06": 1.46, "PBE0": 1.84, "r2SCAN": 0.67, "r2SCAN_in_the_large_cell": 0.69}, "below_conduction_band_in_HSE06_eV": 4.22}, {"transition": "(+2/0)", "above_valence_band_eV": {"HSE06": 2.02, "PBE0": 2.41, "r2SCAN": 1.23, "r2SCAN_in_the_large_cell": 1.24}, "below_conduction_band_in_HSE06_eV": 3.66}, {"transition": "(0/-1)", "above_valence_band_eV": {"HSE06": 5.57, "PBE0": 5.98, "r2SCAN": 4.71}, "below_conduction_band_in_HSE06_eV": 0.12}], "levels_of_metastable_charges_between": [{"transition": "(+8/+7)", "above_valence_band_eV": {"HSE06": 1.33, "r2SCAN": 0.43}, "below_conduction_band_in_HSE06_eV": 4.35}, {"transition": "(+6/+5)", "above_valence_band_eV": {"HSE06": 1.72, "r2SCAN": 0.73}, "below_conduction_band_in_HSE06_eV": 3.97}, {"transition": "(+5/+4)", "above_valence_band_eV": {"HSE06": 0.32, "r2SCAN": -0.29}, "below_conduction_band_in_HSE06_eV": 5.37}, {"transition": "(+4/+3)", "above_valence_band_eV": {"HSE06": 2.04, "PBE0": 2.42, "r2SCAN": 1.09, "r2SCAN_in_the_large_cell": 1.15}, "below_conduction_band_in_HSE06_eV": 3.64}, {"transition": "(+3/+2)", "above_valence_band_eV": {"HSE06": 0.88, "PBE0": 1.25, "r2SCAN": 0.25, "r2SCAN_in_the_large_cell": 0.24}, "below_conduction_band_in_HSE06_eV": 4.8}, {"transition": "(+2/+1)", "above_valence_band_eV": {"HSE06": 2.51, "PBE0": 2.9, "r2SCAN": 1.58, "r2SCAN_in_the_large_cell": 1.61}, "below_conduction_band_in_HSE06_eV": 3.18}, {"transition": "(+1/0)", "above_valence_band_eV": {"HSE06": 1.54, "PBE0": 1.92, "r2SCAN": 0.88, "r2SCAN_in_the_large_cell": 0.87}, "below_conduction_band_in_HSE06_eV": 4.15}]}}, "states": [{"method": "HSE06", "charge": 7, "stable_for_fermi_levels_eV": [0.0, 0.23], "net_spin_μB": 0, "structure": "One O lies between the sites, with 1 S at 1.51 Å, 5 O at 2.20 to 2.55 Å, 1 Hf at 2.25 Å and 1 La at 2.51 Å. One S lies between the sites, with 5 O at 1.51 to 1.64 Å and 5 Hf at 2.70 to 3.09 Å. One La lies on a 7-fold site of Hf, with 7 O at 2.19 to 2.86 Å and 1 S at 3.23 Å. A 3-fold site of O is empty, 1.46 Å from the O, 2.94 Å from the S and 2.30 Å from the La. A 3-fold site of O is empty, 3.88 Å from the O, 2.86 Å from the S and 4.65 Å from the La. The two empty sites are 5.17 Å apart. Of the host's other atoms, these have drawn together: Hf–O from 3.57 to 2.86 Å. Of the host's other atoms, these have drawn apart: O–Hf from 2.16 to 2.91 Å.", "energy_eV": {"HSE06": 9128.376}, "of_which_Kumagai_Oba_correction_eV": 4.995, "nearest_atoms": ["O -0.01 0.15 0.93", "S -0.28 1.25 -0.06", "La -0.83 -1.93 -0.21", "O 0.80 2.32 0.06", "O -1.18 1.77 -1.26", "O -1.40 1.92 0.89", "O 0.55 0.38 -1.18", "O 1.15 -2.72 0.32", "Hf -1.39 0.57 2.66", "O -1.74 -3.32 -1.68", "Hf 2.58 3.25 -3.26", "O -2.10 -3.29 1.13", "O 3.39 2.06 -1.65", "Hf -0.67 0.35 -3.00", "Hf 1.89 -2.27 2.15", "O -2.03 -0.61 -1.86", "O -0.42 -0.38 4.13", "O 1.58 2.20 -4.79", "Hf 2.46 0.76 -0.45", "O 0.36 1.71 2.87", "O -2.48 -0.44 1.02", "O 0.71 3.96 -3.32", "O 0.35 -3.43 2.81", "Hf -0.97 3.86 -0.06", "O 0.75 -0.91 -3.48", "O 2.76 -0.64 0.92"], "next_state_found": {"method": "HSE06", "higher_by_eV": {"HSE06": 0.37}, "net_spin_μB": 0, "structure": "One La lies 0.30 Å from a 7-fold site of Hf, with 6 O at 2.18 to 2.49 Å and 1 S at 3.57 Å. One S lies between the sites, with 4 O at 1.44 to 1.48 Å and 4 Hf at 2.57 to 3.17 Å. A 3-fold site of O is empty, 2.27 Å from the La and 3.18 Å from the S. Those two atoms are 3.57 Å apart. Of the host's other atoms, these have drawn apart: Hf–O from 2.14 to 3.14 Å and O–Hf from 2.16 to 2.93 Å."}}, {"method": "HSE06", "charge": 6, "stable_for_fermi_levels_eV": null, "net_spin_μB": 1, "structure": "One S lies between the sites, with 3 O at 1.53 to 1.55 Å and 5 Hf at 2.80 to 3.02 Å. One La lies 0.83 Å from a 7-fold site of Hf, with 8 O at 2.21 to 2.97 Å and 1 S at 3.19 Å. A 3-fold site of O is empty, 2.75 Å from the S and 1.72 Å from the La. Those two atoms are 3.19 Å apart. Of the host's other atoms, these have drawn together: Hf–O from 3.57 to 2.54 Å. Of the host's other atoms, these have drawn apart: O–Hf from 2.04 to 2.72 Å. Its largest moments, in μB, are 0.50 on O and 0.42 on O.", "energy_eV": {"HSE06": 9129.153}, "of_which_Kumagai_Oba_correction_eV": 3.519}, {"method": "HSE06", "charge": 5, "stable_for_fermi_levels_eV": [0.23, 1.15], "net_spin_μB": 0, "structure": "One S lies between the sites, with 3 O at 1.53 to 1.55 Å and 4 Hf at 2.80 to 3.02 Å. One La lies 0.77 Å from a 7-fold site of Hf, with 8 O at 2.14 to 3.03 Å and 1 S at 3.18 Å. A 3-fold site of O is empty, 2.81 Å from the S and 1.67 Å from the La. Those two atoms are 3.18 Å apart. Of the host's other atoms, these have drawn together: Hf–O from 3.57 to 2.50 Å. Of the host's other atoms, these have drawn apart: O–Hf from 2.04 to 2.65 Å.", "energy_eV": {"HSE06": 9128.837}, "of_which_Kumagai_Oba_correction_eV": 2.533, "nearest_atoms": ["S -0.57 0.02 1.83", "La -0.31 0.43 -1.31", "O 0.28 1.03 1.06", "O 0.49 -1.08 2.02", "O -1.41 -0.71 0.75", "O 0.32 2.46 -1.50", "O -1.68 -1.00 -2.32", "O 2.98 -1.00 0.20", "O 1.14 -1.03 -2.76", "Hf 2.21 -2.22 -1.36", "O -2.36 -0.98 3.03", "O -1.94 1.69 -2.51", "Hf 2.27 0.36 1.49", "O 0.31 -2.91 -1.41", "O -0.52 2.13 3.66", "Hf -1.42 -2.64 1.92", "O -2.30 1.78 0.35", "O 2.64 1.75 0.05", "O 0.03 -0.46 4.63", "Hf -1.72 0.63 4.45"], "next_state_found": {"method": "HSE06", "higher_by_eV": {"HSE06": 0.08}, "net_spin_μB": 0, "structure": "One La lies on a 7-fold site of Hf, with 6 O at 2.20 to 2.54 Å and 1 S at 2.97 Å. One S lies between the sites, with 3 O at 1.52 to 1.53 Å, 3 Hf at 2.73 to 3.00 Å and 1 La at 2.97 Å. A 3-fold site of O is empty, 2.16 Å from the La and 2.13 Å from the S. Those two atoms are 2.97 Å apart. Of the host's other atoms, these have drawn apart: O–Hf from 2.16 to 3.10 Å."}}, {"method": "HSE06", "charge": 4, "stable_for_fermi_levels_eV": null, "net_spin_μB": 1, "structure": "One La lies on a 7-fold site of Hf, with 6 O at 2.21 to 2.47 Å and 1 S at 3.07 Å. One S lies between the sites, with 3 O at 1.57 to 1.78 Å, 3 Hf at 2.61 to 3.05 Å and 1 La at 3.07 Å. A 3-fold site of O is empty, 2.13 Å from the La and 2.02 Å from the S. Those two atoms are 3.07 Å apart. Its largest moments, in μB, are 0.49 on S, 0.11 on O and 0.11 on O.", "energy_eV": {"HSE06": 9130.643}, "of_which_Kumagai_Oba_correction_eV": 1.7}, {"method": "HSE06", "charge": 3, "stable_for_fermi_levels_eV": [1.15, 1.7], "net_spin_μB": 0, "structure": "One S lies between the sites, with 3 O at 1.64 to 1.87 Å, 4 Hf at 2.54 to 3.35 Å and 1 La at 2.97 Å. One La lies on a 7-fold site of Hf, with 6 O at 2.21 to 2.45 Å and 1 S at 2.97 Å. A 3-fold site of O is empty, 1.96 Å from the S and 2.11 Å from the La. Those two atoms are 2.97 Å apart.", "energy_eV": {"HSE06": 9131.129}, "of_which_Kumagai_Oba_correction_eV": 1.013, "nearest_atoms": ["S 0.41 -1.10 0.97", "La -0.77 1.38 -0.16", "O 0.52 -1.86 2.43", "O 0.16 0.38 1.86", "O 0.85 -2.75 0.22", "O 1.26 2.19 0.17", "O -1.60 2.82 -1.66", "O -2.00 2.87 1.12", "Hf -0.45 -1.04 -2.86", "Hf 2.43 -1.37 -0.56", "O -1.85 0.07 -1.81", "O 1.33 -1.90 -2.24", "O -2.49 0.06 1.00", "Hf -1.54 -0.94 2.58", "O 0.74 0.57 -3.29", "O 2.89 0.12 0.89", "O -1.98 -2.48 1.14", "O -1.42 -2.49 -1.50"], "next_state_found": {"method": "HSE06", "higher_by_eV": {"HSE06": 0.19}, "net_spin_μB": 0, "structure": "One S lies between the sites, with 2 O at 1.58 to 1.59 Å, 2 Hf at 2.48 to 2.93 Å and 1 La at 2.74 Å. One La lies on a 7-fold site of Hf, with 6 O at 2.20 to 2.62 Å and 1 S at 2.74 Å. A 3-fold site of O is empty, 1.23 Å from the S and 2.25 Å from the La. Those two atoms are 2.74 Å apart."}}, {"method": "HSE06", "charge": 2, "stable_for_fermi_levels_eV": null, "net_spin_μB": 1, "structure": "One S lies between the sites, with 2 O at 1.71 to 1.90 Å, 3 Hf at 2.48 to 3.24 Å and 1 La at 2.81 Å. One La lies on a 7-fold site of Hf, with 6 O at 2.21 to 2.47 Å and 1 S at 2.81 Å. A 3-fold site of O is empty, 1.61 Å from the S and 2.17 Å from the La. Those two atoms are 2.81 Å apart. Its largest moments, in μB, are 0.46 on S, 0.22 on O and 0.14 on O.", "energy_eV": {"HSE06": 9133.332}, "of_which_Kumagai_Oba_correction_eV": 0.516}, {"method": "HSE06", "charge": 1, "stable_for_fermi_levels_eV": [1.7, 2.3], "net_spin_μB": 0, "structure": "One La lies on a 7-fold site of Hf, with 6 O at 2.23 to 2.42 Å and 1 S at 3.24 Å. One S lies between the sites, with 1 O at 1.69 Å and 3 Hf at 2.51 to 2.62 Å. A 3-fold site of O is empty, 2.19 Å from the La and 1.31 Å from the S. Those two atoms are 3.24 Å apart.", "energy_eV": {"HSE06": 9134.53}, "of_which_Kumagai_Oba_correction_eV": 0.157, "nearest_atoms": ["La -0.40 -0.37 -1.70", "S 0.11 -0.02 1.47", "O -0.03 1.16 2.68", "O 0.73 1.45 -2.35", "O 1.57 -1.33 -1.24", "O -1.23 -1.86 -3.20", "Hf -1.09 2.13 0.93", "O -1.64 -1.92 -0.37", "Hf 2.36 -0.81 0.56", "O -2.06 0.99 -0.57", "O -1.65 0.84 -3.39", "O 0.95 -2.33 1.13", "Hf -1.40 -0.37 3.59", "O 0.83 2.90 1.14", "O 0.37 -1.40 3.85", "O -2.49 0.81 2.01", "O 2.76 0.77 1.93", "O -2.05 -1.81 2.19"], "next_state_found": {"method": "HSE06", "higher_by_eV": {"HSE06": 0.03}, "net_spin_μB": 0, "structure": "One La lies on a 7-fold site of Hf, with 6 O at 2.21 to 2.43 Å and 1 S at 2.73 Å. One S lies between the sites, with 1 O at 1.65 Å, 3 Hf at 2.42 to 2.93 Å and 1 La at 2.73 Å. A 3-fold site of O is empty, 2.13 Å from the La and 1.28 Å from the S. Those two atoms are 2.73 Å apart."}}, {"method": "HSE06", "charge": 0, "stable_for_fermi_levels_eV": null, "net_spin_μB": 1, "structure": "One La lies on a 7-fold site of Hf, with 6 O at 2.24 to 2.44 Å and 1 S at 2.94 Å. One S lies between the sites, with 7 O at 2.32 to 2.96 Å, 3 Hf at 2.45 to 2.74 Å and 1 La at 2.94 Å. A 3-fold site of O is empty, 2.19 Å from the La and 1.06 Å from the S. Those two atoms are 2.94 Å apart. Its largest moments, in μB, are 0.54 on S and 0.30 on O.", "energy_eV": {"HSE06": 9137.183}, "of_which_Kumagai_Oba_correction_eV": 0}, {"method": "HSE06", "charge": -1, "stable_for_fermi_levels_eV": [2.3, 5.69], "net_spin_μB": 0, "structure": "One La lies on a 7-fold site of Hf, with 6 O at 2.24 to 2.48 Å and 1 S at 2.76 Å. One S lies 0.91 Å from a 3-fold site of O, with 3 Hf at 2.40 to 2.83 Å, 8 O at 2.63 to 3.07 Å and 1 La at 2.76 Å. Those two atoms are 2.76 Å apart.", "energy_eV": {"HSE06": 9139.132}, "of_which_Kumagai_Oba_correction_eV": 0.022, "nearest_atoms": ["La -0.21 -0.16 -1.35", "S 0.21 0.16 1.35", "O 0.93 1.65 -2.03", "O 1.77 -1.14 -0.95", "O -1.04 -1.67 -2.86", "Hf -0.88 2.29 1.39", "Hf 2.47 -0.62 0.93", "O -1.47 1.05 -3.05", "O -1.50 -1.79 -0.08", "O -1.95 1.20 -0.23", "O 1.23 -2.26 1.51", "O -0.17 1.77 3.50", "Hf -1.08 -0.02 3.86", "O -1.81 -1.55 2.52", "O -2.37 1.02 2.35", "O 2.92 0.96 2.31"], "next_state_found": {"method": "HSE06", "higher_by_eV": {"HSE06": 0.57}, "net_spin_μB": 0, "structure": "One S lies 0.42 Å from a 4-fold site of O, with 3 Hf at 2.34 to 2.44 Å, 7 O at 2.65 to 3.02 Å and 1 La at 2.71 Å. One La lies on a 7-fold site of Hf, with 6 O at 2.22 to 2.48 Å and 1 S at 2.71 Å. Those two atoms are 2.71 Å apart."}}], "search": {"charges_tried": [-5, -4, -3, -2, -1, 0, 1, 2, 3, 4, 5, 6, 7, 8], "r2SCAN_relaxations_in_the_small_cell": 888, "r2SCAN_relaxations_in_the_main_cell": 98, "HSE06_relaxations": 53}, "host_crystal": {"lattice": "relaxed in r²SCAN", "primitive_cell_Å": ["5.1140 0.0000 -0.0063", "0.0000 5.1815 0.0000", "-0.8642 0.0000 5.2243"], "atoms_Å": ["Hf 0.8923 0.2168 1.5230", "Hf 3.3574 4.9648 3.6950", "Hf 3.7896 2.8075 1.0828", "Hf 0.4602 2.3740 4.1351", "O -0.1845 3.8465 2.7241", "O 4.4343 1.3350 2.4938", "O 4.0022 1.2557 5.1060", "O 0.2476 3.9258 0.1120", "O 1.6318 0.8613 3.4243", "O 2.6180 4.3202 1.7937", "O 2.1859 3.4521 4.4058", "O 2.0639 1.7294 0.8121"], "static_permittivity_in_r2SCAN_xx_yy_zz": [19.8, 18.3, 15.0], "supercells": {"small": {"atoms": 96, "nearest_image_Å": 10.6}, "main": {"atoms": 144, "nearest_image_Å": 12.4, "matrix": [[-1, 2, -1], [1, 2, 1], [2, -1, -1]], "k_point": [0.23, -0.23, -0.208]}, "large": {"atoms": 288, "nearest_image_Å": 15.9}}}, "notes_on_the_results": {"notes_with_values_in_HSE06_unless_they_name_another_method": ["La_Hf–S_O(+7) has more of the host's atoms off their sites than at -1, so its further carriers may be held by the rearranged host as much as by the defect.", "La_Hf–S_O(+7) has a charge correction of 5.0 eV, so its energy is less sure.", "La_Hf–S_O(+7) fits a point charge poorly, so its correction may be off by 0.3 eV, by a rough estimate.", "La_Hf–S_O(+5) has a charge correction of 2.5 eV, so its energy is less sure.", "La_Hf–S_O(+5) fits a point charge poorly, so its correction may be off by 0.3 eV, by a rough estimate.", "As the cell gives it, La_Hf–S_O would also take the charge -2 within 0.3 eV of the conduction band. That isn't counted, as those electrons may be the host's own, and so may those of any level as near to that band.", "La_Hf–S_O(+3) has a state in which atoms of the host have joined or left their sites, which isn't counted, whether the host or a guest holds the further holes. It would lie under the less positive charges for a Fermi level below 2.04 eV. The state that is given lies 0.68 eV above it.", "La_Hf–S_O(+5) has a state in which atoms of the host have joined or left their sites, which isn't counted, whether the host or a guest holds the further holes. It would lie under the less positive charges for a Fermi level below 1.37 eV. The state that is given lies 0.44 eV above it.", "La_Hf–S_O(+7) has a state in which atoms of the host have joined or left their sites, which isn't counted, whether the host or a guest holds the further holes. It would lie under the less positive charges for a Fermi level below 0.48 eV. The state that is given lies 0.51 eV above it.", "La_Hf(+1) has a state in which atoms of the host have joined or left their sites to take the further holes, which isn't counted. It would lie under the less positive charges for a Fermi level below 0.79 eV. The state that is given lies 0.49 eV above it.", "La_Hf(+2) has a state in which atoms of the host have joined or left their sites to take the further holes, which isn't counted. It would lie under the less positive charges for a Fermi level below 0.55 eV. The state that is given lies 0.54 eV above it.", "S_O(+8) moves, in r²SCAN, by -0.21 eV in the large cell, so its energy isn't converged with the size.", "S_O(+8) has a charge correction of 6.5 eV, so its energy is less sure.", "S_O(+8) fits a point charge poorly, so its correction may be off by 0.3 eV, by a rough estimate.", "S_O(+6) has more of the host's atoms off their sites than at 0, so its further carriers may be held by the rearranged host as much as by the defect.", "S_O(+6) has a charge correction of 3.7 eV, so its energy is less sure.", "S_O(+6) fits a point charge poorly, so its correction may be off by 0.2 eV, by a rough estimate.", "S_O(+6) has a state in which atoms of the host have joined or left their sites, which isn't counted, whether the host or a guest holds the further holes. It would lie under the less positive charges for a Fermi level below 1.60 eV. The state that is given lies 1.44 eV above it.", "The search of La_Hf–S_O went no further than +8, its own limit, though its parts alone reach +10 in all, so near the valence band a level may be missing and the binding too weak.", "In HSE06 the host traps a hole by itself, 0.10 eV from the band's edge, so a further one that a defect holds no more than 0.05 eV deeper isn't counted."]}, "run_times": ["search of many r²SCAN relaxations, four at a time, in the small cell, 16 runs (96 atoms): 1,730 to 6,515 s each on 16 vCPUs (AMD EPYC).", "r²SCAN relaxation, in the main cell, 107 runs: 79 to 868 s each on 8 vCPUs (AMD EPYC, Intel Xeon).", "HSE06 band edges, in the primitive cell (12 atoms): 17 s on 32 vCPUs (AMD EPYC).", "r²SCAN band edges, in the primitive cell, 2 runs (12 atoms): 8 to 42 s each on 32 vCPUs (AMD EPYC).", "HSE06 relaxation, in the main cell, 54 runs: 7 to 28 s each on one H100.", "r²SCAN relaxation, in the large cell: 94 s on 32 vCPUs (AMD EPYC).", "r²SCAN relaxation, in the large cell, 7 runs: 7 to 15 s each on one H100.", "PBE0 relaxation, in the main cell, 8 runs: 7 to 10 s each on one H100.", "PBE0 band edges, in the primitive cell (12 atoms): 15 s on 32 vCPUs (AMD EPYC)."]}